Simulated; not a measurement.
{"formula": "RbCuMgF6", "space_group": "Imma", "property": "magnetic ground state among collinear orders", "method": {"name": "r²SCAN", "program": "dft", "known_error": "On insulators without a U in our tests, it told rightly whether a magnet has a net moment or is an antiferromagnet in 124 of 135, missed measured ordered moments by 0.4 μB on average, and gave an order to 9 of 22 that really have none. Its competing phases and elements may have used any of our builds. Put on one zero, their energies agreed within 0.13 meV per atom in nine of ten, but about one magnetic run in fifty ended in another state."}, "notes": ["The moments are spins alone, and a site's is that within a sphere whose radius is about 0.4 of its atom's shortest bond.", "A label such as F3 counts that element's sites, in the structure's order."], "caution": "Some of these results are doubtful; see the notes after them.", "structure": {"cell": {"a": 7.114, "b": 7.166, "c": 10.128}, "sites": [["Rb", "4e", 0, 0.25, 0.6131], ["Cu", "4a", 0, 0, 0], ["Mg", "4c", 0.25, 0.25, 0.25], ["F", "4e", 0, 0.25, 0.3247], ["F", "4e", 0, 0.25, 0.94], ["F", "16j", 0.1897, 0.0454, 0.1237]], "relaxed_in": "r²SCAN", "starting_structure": "a calculated one from the Alexandria database"}, "values": {"magnetic_order": "antiferromagnetic", "kind_of_order_is_decided_in_this_method": true, "net_moment_μB_per_formula_unit": 0.0, "site_moments_μB": {"Cu": [1.2, -1.2], "F3": [0.12, -0.12]}, "list_of_orders": [{"order": "the ground state's order (spins opposed in all of the Cu–Cu pairs at 3.57 Å, all at 6.20 Å and none at 7.13 Å)", "energy_meV_per_magnetic_atom": -59}, {"order": "spins opposed in all of the Cu–Cu pairs at 3.57 Å, half at 6.20 Å and half at 7.13 Å", "energy_meV_per_magnetic_atom": -58}, {"order": "spins opposed in all of the Cu–Cu pairs at 3.57 Å, none at 6.20 Å and none at 7.13 Å", "energy_meV_per_magnetic_atom": -56}, {"order": "spins opposed in half of the Cu–Cu pairs at 3.57 Å, half at 6.20 Å and half at 7.13 Å", "energy_meV_per_magnetic_atom": -30}, {"order": "parallel spins", "energy_meV_per_magnetic_atom": 0}]}, "ground_state": {"method": "r²SCAN", "program": "dft", "energy_above_hull_meV_per_atom": 0}, "notes_on_the_results": {"notes": ["By their coarse meshes of k-points, the list's energies can be several meV off.", "Spins are opposed in all of the Cu–Cu pairs at 3.58 Å. The spins form alternating (011) layers, 2.9 Å apart. The pairs that F bridges at over 140° are Cu–F–Cu at 3.58 Å (143°), all opposed.", "This is the lowest state found from 11 collinear starts. The list's distances and energies, per Cu, are from rougher runs with fewer k-points, on the structure relaxed from parallel spins. With the two compared states relaxed and with the full k-points, this state lies 69 meV per Cu below parallel spins. The list leaves out further states, from −30 up.", "Without a U, the gap in r²SCAN of a compound with moments on an open d shell can be several times too narrow."]}}